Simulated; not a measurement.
{"formula": "V4OF11", "space_group": "P-1", "property": "refractive index and optical absorption", "method": {"name": "r²SCAN+U by independent particles, moved to HSE06's gap, without excitons, local fields, phonons or spin–orbit coupling", "program": "dft", "known_error": "We have no test on magnets, and in our tests on 54 other crystals with direct gaps over 1.2 eV, it missed the refractive index measured below the gap by 3% on average."}, "notes": ["The onsets share the error of HSE06's gap. In our tests on seven magnetic oxides of Ti or V, HSE06's gap was 0.9 to 2.2 eV wider than the measured one.", "The remaining notes are on the crystal's structure and ground state.", "In our tests on five chlorides and bromides, the gap in r²SCAN with a U was up to 1.5 eV too narrow. We have tested no fluoride, whose gap may be several eV too narrow.", "r²SCAN+U can choose the wrong magnetic order, or give one to a crystal that really has none."], "caution": "Some of these results are doubtful; see the notes after them.", "structure": {"cell": {"a": 5.095, "b": 5.345, "c": 16.953, "alpha": 88.81, "beta": 81.85, "gamma": 61.47}, "sites": [["V", "1a", 0, 0, 0], ["V", "1g", 0, 0.5, 0.5], ["V", "2i", 0.2336, 0.3552, 0.1238], ["V", "2i", 0.2507, 0.8774, 0.625], ["V", "2i", 0.4958, 0.7443, 0.2503], ["O", "2i", 0.0947, 0.1766, 0.0841], ["F", "2i", 0.0117, 0.1779, 0.5622], ["F", "2i", 0.0171, 0.7032, 0.068], ["F", "2i", 0.0596, 0.9628, 0.2842], ["F", "2i", 0.0659, 0.4759, 0.7831], ["F", "2i", 0.0687, 0.6495, 0.5914], ["F", "2i", 0.4215, 0.7735, 0.9623], ["F", "2i", 0.4265, 0.5784, 0.1616], ["F", "2i", 0.4415, 0.0965, 0.6587], ["F", "2i", 0.4304, 0.286, 0.4653], ["F", "2i", 0.4867, 0.06, 0.188], ["F", "2i", 0.5051, 0.4308, 0.3133]], "relaxed_in": "r²SCAN+U (U = 1 eV on V)", "starting_structure": "a calculated one from the Materials Project"}, "values": {"refractive_index_at_long_wavelengths": 1.71, "electronic_permittivity": 2.92, "refractive_index_at_589_nm": 1.77, "refractive_index_at_589_nm_by_polarisation": {"at 43° from c": 1.66, "at 45° from a": 1.68, "at 42° from b": 1.97}, "birefringence_at_long_wavelengths": 0.242, "birefringence_at_589_nm": 0.305, "abbe_number": 12, "onset_of_direct_absorption_at_1_per_μm_eV": 3.2, "onset_above_band_gap_eV": 0.29, "onset_of_direct_absorption_at_10_per_μm_eV": 3.47, "direct_absorption_at_589_nm_per_μm": 0, "efficiency_of_an_ideal_solar_cell_0.5_μm_thick_by_direct_absorption_percent": 3.2}, "ground_state": {"method": "r²SCAN+U", "program": "dft", "energy_above_hull_meV_per_atom": 0, "magnetic_order": "ferromagnetic", "kind_of_order_is_decided_in_this_method": false}, "notes_on_the_results": {"notes": ["Every transition is moved up by 1.76 eV, which makes the least direct gap 2.90 eV, as in HSE06. That is also its band gap. The calculated cell is nearly 4 copies of a smaller one, whose bands it folds together, so the least direct gap here may be an indirect gap of that smaller cell.", "The transition across r²SCAN+U's least direct gap, at Γ in this cell's folded zone, is forbidden or nearly so: its Kane energy 2|p|²/m is under 0.01 eV. No transition at that point up to 3.0 eV higher has a mean Kane energy of 1 eV.", "Some polarisation reaches 1 per μm at 3.08 eV, and at 3.23 eV all of them do, a spread of 0.15 eV. The first polarisation lies at 44° from b and the last at 15° from b, 31° apart. In between, the strongest absorption falls back to 1.6 per μm, at 3.18 eV.", "Up to 10 eV, the mean ε₂, smoothed by 0.1 eV, has peaks of 3.4 at 3.7 eV and 2.0 at 7.4 eV.", "Sunlight (AM1.5G) offers 2.4 mA/cm² above the band gap of 2.90 eV, of which a film 500 nm thick on a mirror, with no reflection at its front, absorbs 1.4. With only the radiative loss of a perfect absorber with that gap, a film's efficiency would be 3.2%. That is as uncertain as the absorption near the edge.", "The shift exceeds the gap that it corrects, so the strength of the absorption near the edge is uncertain. Where that absorption is strong, the index is uncertain too, even at long wavelengths. In a magnet one shift for all transitions is crude, and those within an ion's own shell, which colour many such crystals, are missing.", "The remaining notes are on the crystal's structure and ground state.", "The magnetic order is undecided, since the lowest states are too close to rank with confidence."]}, "run_times": {"this_property": ["HSE06 single point with band energies (32 atoms, 16 k-points, bands at 5 k-points, spin-polarised): 4.3 min on 16 vCPUs (Intel Xeon).", "r²SCAN+U single point with independent-particle optics (32 atoms, 128 k-points, 271 bands, k·p interpolation between the k-points, spin-polarised): 2.1 min on 16 vCPUs (AMD EPYC).", "r²SCAN+U single point with independent-particle optics, with its SCF unconverged (32 atoms, 128 k-points, 1 k-point for the optics, 81 empty bands, spin-polarised): 12 min on 16 vCPUs (Intel Xeon).", "r²SCAN+U single point with independent-particle optics (32 atoms, 128 k-points, 1 k-point for the optics, 81 empty bands, spin-polarised): 10 min on 32 vCPUs (AMD EPYC).", "Together these used 10 vCPU-hours."]}}